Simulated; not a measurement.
{"material": "amorphous Hf₀.₆Tb₀.₄O₁.₈ on monolayer WSe₂", "family": "amorphous insulators on monolayer channels", "design": {"channel": "WSe2", "host": "Hf", "guest": "Tb", "share": 0.4, "nitrogen": 0}, "what": "band alignment of amorphous Hf₀.₆Tb₀.₄O₁.₈ and monolayer WSe₂, as the mean of 16 stacks", "method": "A stack is periodic, with one perfect trigonal prismatic sheet of 12 formula units between the two faces of a film of the insulator. The film was melted and quenched alone by the learned potential PET-MAD, with every mass set to 25 u, and four hydrogens on each face, which extra anions balance (two H₂O in an oxide). Restraints kept it within 21 Å, the anions apart, and each hydrogen on an anion near its face. That potential, with D3's dispersion, laid the sheet on the film and set the stack's height. Then r²SCAN+rVV10 relaxed its atoms for up to about eight steps at Γ, and r²SCAN at one other k-point lined up the sheet and the film's middle by the potentials at their atoms. The insulator's edges are medians over 6 cells of the glass alone, which PET-MAD quenched and r²SCAN relaxed. They are from PBE0 with 1/ε∞ of exact exchange, in one snapshot of PET-MAD's zero-point and 300 K vibrations. The sheet is cut from the 2H crystal, as r²SCAN+rVV10 relaxes that. Its edges are the free sheet's in HSE06, each moved as spin–orbit coupling moves r²SCAN's. The code is our DFT code, but for the crystal, the spin–orbit shifts and the glass's ε∞, which are VASP's. The optical permittivity is from r²SCAN in VASP.", "check_against_measurements": {"summary": "This method failed its check, against 20 barriers for holes by photoemission on MoS₂ and WS₂ of one or more layers. A change of insulator was 1.31 eV off (root mean square), where 0.5 was allowed and predicting no change gives 1.28. The values were 1.0 eV off, and the worst, one each of TiO₂ and ZnO, 2.5 eV. Three changes of channel on silica were 0.95 eV off, against 0.57. Six conduction edges by internal photoemission were from 0.4 eV too low to 1.4 eV too high. These figures are from before hydrogen was tethered to the anions in the melt. The channel's gap, which the barrier for electrons subtracts, is unchecked, as are the density, the permittivity and the bonds.", "properties": {}}, "known_limit": "Where our DFT code holds a lanthanide's 4f shell in the core, it uses pslibrary's PAW files with an added f projector. That projector was set by agreement with VASP, so a repeat in VASP isn't wholly independent.", "caveats": ["The barriers rest on the dipoles of the film's faces, which the potential and the assumed amount of hydrogen set, and the standard errors leave that out. The potential feels no long-range field, and nothing keeps a film unpolarised. So a stack's barriers are for the film's middle, between faces whose own can differ by 2 eV. An insulator that is grown on a sheet may meet it quite differently, and its screening of the sheet's gap isn't included.", "A stack has a gap if r²SCAN gives it over 0.3 eV at its one k-point. The others are averaged in, and the mean is unsound if they are the majority.", "The learned potential treated Tb as Y. DFT has Tb with its 4f shell in the core, so the edges leave out any 4f levels.", "By our own rule, a cell is partly crystallised if its cations' strongest Bragg peak is over half a perfect crystal's. Glassy ones have 0.15 to 0.4 of it, and some lie between.", "The hybrid's gaps of these glasses can miss those of real films by about 2 eV either way. Silica's is 9.9 eV against a measured 8.9 (Afanas'ev and Stesmans, 2000).", "The quick quench leaves defects in some films, such as molecules of water, or silicon with under four anions."], "percent_of_stacks_with_a_gap": 100.0, "channel_gap_ev": 1.763, "values": {"electron_barrier_ev": 2.242, "hole_barrier_ev": 2.011, "insulator_gap_ev": 6.016, "density_g_cm3": 8.57, "optical_permittivity": 3.977}, "standard_errors_of_sampling": {"electron_barrier_ev": 0.128, "hole_barrier_ev": 0.094, "insulator_gap_ev": 0.123, "density_g_cm3": 0.123, "optical_permittivity": 0.049}, "standard_deviation_between_stacks_ev": 0.329, "with_the_glass_edges_from": {"r2scan": {"electron_barrier_ev": 1.678, "hole_barrier_ev": 1.087}, "hse06": {"electron_barrier_ev": 2.034, "hole_barrier_ev": 1.758}, "dielectric_dependent_pbe0_at_rest": {"electron_barrier_ev": 2.369, "hole_barrier_ev": 2.136}}, "partly_crystallised_but_counted_with_the_rest": {"stacks": "0 of 16", "cells_of_the_glass": "2 of 6"}, "estimate_for_four_sheets": {"how": "No such stack was calculated. Four free sheets' edges are placed by the potentials at their outermost sheet's atoms, in the monolayer's line-up. They are from a 6×6 k-mesh, which can widen the gap by about 0.1 eV.", "electron_barrier_ev": 2.358, "hole_barrier_ev": 2.068, "channel_gap_ev": 1.59}, "definitions": "The barrier for holes is the channel's valence edge less the insulator's, and that for electrons is the insulator's conduction edge less the channel's. By our own rule, the glass's valence edge passes over one filled level for every 20 anions, which in oxides usually puts it 0.2 to 0.7 eV under the highest, and with nitrogen can put it further. Its conduction edge passes over up to as many empty levels that are spread over fewer than ten atoms.", "run_times": ["r²SCAN and HSE06 on the channel in our DFT code, 2 runs (3 to 12 atoms): 24 to 45 s each on 16 vCPUs (AMD EPYC, Intel Xeon).", "melt, quench and vibrations of the glass with PET-MAD, 6 runs (98 atoms): 1,477 to 5,778 s each on 4 vCPUs (AMD EPYC).", "r²SCAN relaxation of the glass in our DFT code, 6 runs (98 atoms): 142 to 826 s each on 16 vCPUs (AMD EPYC, Intel Xeon).", "levels of the glass in our DFT code, once with HSE06 and twice with dielectric-dependent PBE0, 6 runs (98 atoms): 425 to 675 s each on 16 vCPUs (AMD EPYC).", "melt and quench of the film with PET-MAD, 16 runs (124 atoms): 1,790 to 3,581 s each on 4 vCPUs (AMD EPYC).", "relaxation of the sheet on the film with PET-MAD and D3, 16 runs (160 atoms): 363 to 1,003 s each on 4 vCPUs (AMD EPYC).", "r²SCAN+rVV10 relaxation of the stack in our DFT code, 16 runs (160 atoms): 100 to 178 s each on 16 vCPUs (AMD EPYC, Intel Xeon)."]}